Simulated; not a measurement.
{"formula": "SiAs2", "space_group": "Pbam", "property": "point defect", "of": {"defect": "Te on As's site", "site": ["As", "4h", 0.0983, 0.6141, 0.5]}, "method": {"name": "HSE06 supercell at one k-point, with the atoms held where r²SCAN+rVV10 left them after a search in PBEsol, and corrected for its size", "program": "VASP 6.6.1, with our DFT code for the band gap and the permittivities, and pydefect 0.10.1 for the correction", "known_error": "Twenty donors' levels were 0.13 eV from measured ones on average, but the eight deeper than 0.1 eV were 0.3 off and the worst 1.2."}, "notes": ["Only the nearest neighbours are listed, so longer bonds may be left out.", "The remaining notes are on the crystal's structure and ground state.", "The gap in r²SCAN+rVV10 is typically 20 to 30% too narrow, by our tests."], "caution": "Some of these results are doubtful; see the notes after them.", "values": {"host_band_gap_eV": 1.5, "stable_charges": [1, 0], "further_charges_may_be_stable": true, "transition_levels": [{"charges": "+1/0", "above_valence_band_eV": 1.1, "below_conduction_band_eV": 0.39}]}, "structure": {"cell": {"a": 10.171, "b": 15.047, "c": 3.65}, "sites": [["Si", "4g", 0.0918, 0.1462, 0], ["Si", "4h", 0.1897, 0.7641, 0.5], ["As", "4g", 0.1671, 0.2942, 0], ["As", "4g", 0.2277, 0.5449, 0], ["As", "4h", 0.0472, 0.8896, 0.5], ["As", "4h", 0.0983, 0.6141, 0.5]], "relaxed_in": "r²SCAN+rVV10", "starting_structure": "a calculated one from the Materials Project"}, "ground_state": {"method": "r²SCAN+rVV10", "program": "our DFT code", "energy_above_hull_meV_per_atom": 0, "magnetic_order": "none"}, "notes_on_the_results": {"notes": ["Charges from +1 to −1 were calculated, in a supercell of 72 atoms whose images lie 10.2 Å apart. There, at one mean-value k-point, away from Γ, VASP relaxed eleven defect structures with PBEsol, and then, with r²SCAN+rVV10, the best at each charge that the defect held. A relaxation stops, often at its first step in the second functional, once it is predicted to gain under 4 meV more in the first or 8 meV in the second, and that gain is counted. One that runs out of steps may have up to 50 meV left. The size correction (after Kumagai and Oba) uses a static permittivity of 9.1 to 12.5 by axis. Of three sites it is on the one that is lowest at a charge of +1, by 0.14 and 0.20 eV in PBEsol. Its other charges were started only there, and on another site its levels may differ. Of the four sites that As has, only three were calculated.", "VASP then ran HSE06 on three of the defect's structures and on the perfect cell, with the atoms held. Those are the states that were stable in r²SCAN or might become so, and the hybrid hasn't tested any other charge. The valence-band top is the perfect cell's highest level, moved by r²SCAN's step from its k-point to the true top, and the gap of 1.5 eV is HSE06's by our DFT code.", "A charge of −1 isn't counted, since its last carriers may belong to the host, and stay near the defect only in so small a cell. But it may be a real state of the defect.", "As the Fermi level rises through the gap, the defect's charge seems to go from +1 to 0, then −1. (+1/0) lies 1.10 eV above the valence-band top and 0.39 eV below the conduction-band bottom. (0/−1) isn't settled, and came out 1.43 eV above the valence-band top and 0.07 eV below the conduction-band bottom.", "Counting from the valence-band top, the study from r²SCAN+rVV10's energies, in the same gap, has (+1/0) at 1.02 eV.", "At a charge of +1, it has 2 As at 2.66 Å and 1 Si at 2.68 Å, where As had 1 Si at 2.44 Å and 2 As at 2.48 Å. At a charge of 0, with one unpaired electron and 70% of the atoms' spin on one As and one Te, it has 1 Si at 2.57 Å and 2 As at 2.66 to 2.95 Å, where As had 1 Si at 2.44 Å and 2 As at 2.48 Å. At a charge of −1, it has 1 Si at 2.51 Å and 1 As at 2.62 Å, where As had 1 Si at 2.44 Å and 2 As at 2.48 Å (of which 1 As is now 3.21 Å away), and lies 0.4 Å off the site.", "At a charge of −1 the extra electrons spread widely from each of the search's usual starting structures that settled in PBEsol, whose conduction band lies too low. So four distorted starting structures were relaxed again at a k-point where that band lies 0.25 eV higher. The lowest structure that kept those electrons localised gave no such state back at the usual k-point, with its atoms held. A DX centre isn't ruled out."]}, "run_times": {"this_property": ["Our DFT code, r²SCAN single point (24 atoms, 20 k-points): 8 s on 16 vCPUs (AMD EPYC).", "Our DFT code, r²SCAN single point (24 atoms, 72 k-points): 31 s on 4 vCPUs (Intel Xeon 6975P-C).", "Our DFT code, r²SCAN single point with band energies, 4 runs (24 atoms): from 23 s (20 k-points, bands at 15 k-points) to 31 s (20 k-points, bands at 7 k-points) on 4 vCPUs, summing to 1.9 min.", "Our DFT code, HSE06 single point with band energies (24 atoms, 32 k-points, bands at 2 k-points): 4.0 min on 32 vCPUs (AMD EPYC).", "Our DFT code, r²SCAN DFPT Γ-point phonons, permittivity and Born charges with their ground state (24 atoms, 40 k-points, further k-points of its own for the field's response): 4.3 min on 16 vCPUs (AMD EPYC).", "pydefect, finite-size charge corrections, 13 runs: 2 to 3 s each on 4 vCPUs, summing to 32 s.", "Its runs, timed or not, include those on the perfect crystal, and the semilocal search for the defect's structures."]}}